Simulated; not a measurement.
{"formula": "MnInTiS3", "space_group": "Cmcm", "property": "relaxed structure and formation energy", "method": {"name": "r²SCAN", "program": "dft", "known_error": "On magnetic metals in our tests, it missed measured formation enthalpies by 0.08 eV per atom and volumes by 2% on average. Its competing phases and elements may have used any of our builds. Put on one zero, their energies agreed within 0.13 meV per atom in nine of ten, but about one magnetic run in fifty ended in another state."}, "notes": ["A learned potential took the relaxation's first steps, and DFT finished it. No distortion of lower symmetry was looked for, except any that an order of spins or orbitals brings, so the crystal may be unstable against one.", "The hull is built from a list of measured and predicted phases of these elements, in the same method. Most of those were relaxed by a learned potential and then loosely by DFT, which in a few left the potential's cell as it was.", "In our tests the cohesive energies of 22 transition metals missed by 0.4 eV per atom on average, and a compound carries its elements' errors in proportion.", "The states at the Fermi level are averaged over about 0.1 eV.", "A label such as S1 counts that element's sites, in the structure's order.", "Our list of phases has no other structure of this formula, so none was compared.", "Without a U, r²SCAN can turn an insulating sulfide or selenide with moments into a metal, as r²SCAN did GaV₄S₈ in our tests, though most such metals had no gap in HSE06 either.", "r²SCAN can give a metal moments that are too large, or that the real one lacks, and can choose the wrong order."], "values": {"formation_energy_eV_per_atom": -1.08, "energy_above_hull_meV_per_atom": 97, "cohesive_energy_eV_per_atom": 4.28, "band_gap_eV": 0.0, "states_at_fermi_level_per_eV_per_atom": 0.34, "unenhanced_sommerfeld_coefficient_mJ_per_K2_per_mol_of_atoms": 0.81, "density_g_per_cm3": 4.46, "volume_Å3_per_atom": 19.46, "magnetic_order": "antiferromagnetic", "kind_of_order_is_decided_in_this_method": true, "net_moment_μB_per_formula_unit": 0.0, "dimensions_of_bonding": 3, "is_polar": false, "nearest_neighbours_Å": {"Mn–S": 2.33, "Ti–S": 2.48, "In–S": 2.93}, "neighbours": {"Mn": "4 S (2 at 2.33 and 2 at 2.44 Å), 2 In at 3.14 Å and 4 Ti at 3.25 Å", "In": "4 S (2 at 2.93 and 2 at 2.98 Å), 2 Mn at 3.14 Å and 2 In at 3.57 Å [4 more S at 3.51 Å]", "Ti": "6 S (4 at 2.48 and 2 at 2.52 Å) and 4 Mn at 3.25 Å [TiS₆ octahedron, angles 86 to 94°]", "S1": "2 Mn at 2.44 Å, 2 Ti at 2.52 Å and 2 In at 2.98 Å", "S2": "1 Mn at 2.33 Å, 2 Ti at 2.48 Å and 1 In at 2.93 Å"}, "shortest_distances_of_other_pairs_Å": {"Mn–Mn": 3.57, "Ti–Ti": 3.57}, "lowest_mixture_of_other_formulas": [{"formula": "Ti3S4", "space_group": "P6_3/m", "share_of_atoms": 0.389, "formation_energy_eV_per_atom": -1.663, "structure_is_by_analogy": true}, {"formula": "MnS", "space_group": "F-43m", "share_of_atoms": 0.333, "formation_energy_eV_per_atom": -1.12, "structure_is_from": "the Materials Project"}, {"formula": "InS", "space_group": "P6_3/mmc", "share_of_atoms": 0.222, "formation_energy_eV_per_atom": -0.707, "structure_is_by_analogy": true}, {"formula": "In", "share_of_atoms": 0.056}], "energy_above_that_mixture_meV_per_atom": 97}, "structure": {"cell": {"a": 3.571, "b": 13.291, "c": 9.84}, "sites": [["Mn", "4c", 0, 0.4142, 0.25], ["In", "4c", 0, 0.7196, 0.25], ["Ti", "4a", 0, 0, 0], ["S", "4c", 0, 0.0399, 0.25], ["S", "8f", 0, 0.3713, 0.0209]], "relaxed_in": "r²SCAN", "before_relaxation": {"source": "a calculated one from the Open Quantum Materials Database", "space_group": "Cmcm", "cell": {"a": 3.54, "b": 13.29, "c": 9.627}, "sites": [["Mn", "4c", 0, 0.4297, 0.25], ["In", "4c", 0, 0.7406, 0.25], ["Ti", "4a", 0, 0, 0], ["S", "4c", 0, 0.0482, 0.25], ["S", "8f", 0, 0.3712, 0.0255]]}}, "notes_on_the_results": {"notes": ["Through its 4 S, Mn shares edges with 1 In and 4 Ti, and corners with 2 Mn (Mn–S–Mn 94°) and 4 In. Through its 4 S, In shares edges with 1 Mn and 4 Ti, and corners with 4 Mn and 2 In (In–S–In 74°). Through its 6 S, Ti shares edges with 4 Mn, 4 In and 2 Ti, and corners with 2 Ti (Ti–S–Ti 156°).", "The formation energy is relative to antiferromagnetic δ-Mn (lower in r²SCAN than its usual form), tetragonal In, ω-Ti (lower in r²SCAN than its usual form) and orthorhombic S₈.", "The MnS in the mixture lies 45 meV per atom below its usual form, which is in space group Fm-3m (COD 9008675).", "The InS in the mixture lies 5 meV per atom below a measured form, which is in space group Pnnm (COD 1540925)."]}, "run_times": {"relaxation_and_ground_state": ["The learned potential PET-OMat, first guess at the structure, which DFT may not use (12 atoms): 9 s on 4 vCPUs (AMD EPYC).", "r²SCAN single point (12 atoms, 81 k-points, spin-polarised): 34 s on 4 vCPUs (AMD EPYC).", "r²SCAN single point (12 atoms, 180 k-points, spin-polarised, light settings): 20 s on 16 vCPUs (AMD EPYC).", "r²SCAN relaxation, 5 runs (spin-polarised): from 27 s (12 atoms, 432 k-points, 3 steps) to 72 s (24 atoms, 84 k-points, 10 steps) on 16 vCPUs (AMD EPYC), summing to 3.3 min.", "r²SCAN single point, 12 runs (spin-polarised, light settings): from 8 s (12 atoms, 180 k-points) to 67 s (48 atoms, 48 k-points) on 16 vCPUs (AMD EPYC), summing to 6.2 min.", "r²SCAN single point with band energies (24 atoms, 192 k-points, bands at 117 k-points, spin-polarised): 55 s on 16 vCPUs (AMD EPYC).", "Together these used 2.9 vCPU-hours."]}}